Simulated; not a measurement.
{"formula": "FeCoAl12", "space_group": "Amm2", "property": "Raman spectrum", "method": {"name": "harmonic modes at Γ, from force constants by perturbation theory in r²SCAN", "program": "The DFT code, with our own scripts for the modes and their symmetries", "known_error": "In our tests on 8 metals, half of 23 measured Raman lines were met within 2.1%, but three were 13 to 15% off."}, "notes": ["The lines' areas aren't calculated.", "The k-points can move a metal's low modes far: in our tests a denser mesh raised one by half in one metal, and made a large imaginary one real in another.", "The remaining notes are on the crystal's structure and ground state.", "r²SCAN puts the magnetic metals Cr, Fe and Co too low in energy beside many of their compounds, so one that has been made can seem unstable, most of all where that element is among its competing phases."], "caution": "Some of these results are doubtful; see the notes after them.", "structure": {"cell": {"a": 8.677, "b": 7.371, "c": 6.412}, "sites": [["Fe", "2a", 0, 0, 0], ["Co", "2b", 0.5, 0, 0.0762], ["Al", "4c", 0.1515, 0, 0.6866], ["Al", "4c", 0.3481, 0, 0.392], ["Al", "4d", 0, 0.1808, 0.3318], ["Al", "4e", 0.5, 0.1816, 0.745], ["Al", "8f", 0.2499, 0.1779, 0.0378]], "relaxed_in": "r²SCAN", "starting_structure": "a guess, made by putting other elements into another crystal's structure, and relaxing or resizing it with learned potentials"}, "values": {"lines_allowed_by_symmetry": 39, "strongest_line_cm-1": null, "strongest_line_percent_of_area": null, "strongest_line_efficiency_1e-9_per_cm_per_sr": null, "total_efficiency_1e-9_per_cm_per_sr": null, "lines": [{"frequency_cm-1": 80, "symmetry": "A2", "kinetic_energy_and_motion": "Al 100%"}, {"frequency_cm-1": 108, "symmetry": "B2", "kinetic_energy_and_motion": "Al 89%"}, {"frequency_cm-1": 112, "symmetry": "A2", "kinetic_energy_and_motion": "Al 100%"}, {"frequency_cm-1": 137, "symmetry": "B1", "kinetic_energy_and_motion": "Al 89%"}, {"frequency_cm-1": 146, "symmetry": "B1", "kinetic_energy_and_motion": "Al 96%"}, {"frequency_cm-1": 162, "symmetry": "A1", "kinetic_energy_and_motion": "Al 56%, Co 25%, Fe 18%"}, {"frequency_cm-1": 166, "symmetry": "B2", "kinetic_energy_and_motion": "Al 97%"}, {"frequency_cm-1": 171, "symmetry": "B2", "kinetic_energy_and_motion": "Al 73%, Co 24%"}, {"frequency_cm-1": 179, "symmetry": "B1", "kinetic_energy_and_motion": "Al 78%, Co 16%"}, {"frequency_cm-1": 185, "symmetry": "B2", "kinetic_energy_and_motion": "Al 67%, Fe 22%"}, {"frequency_cm-1": 199, "symmetry": "A2", "kinetic_energy_and_motion": "Al 100%"}, {"frequency_cm-1": 213, "symmetry": "B1", "kinetic_energy_and_motion": "Al 67%, Co 20%"}, {"frequency_cm-1": 218, "symmetry": "A2", "kinetic_energy_and_motion": "Al 100%"}, {"frequency_cm-1": 226, "symmetry": "B2", "kinetic_energy_and_motion": "Al 66%, Co 34%"}, {"frequency_cm-1": 233, "symmetry": "A1", "kinetic_energy_and_motion": "Al 61%, Co 29%"}, {"frequency_cm-1": 233, "symmetry": "B1", "kinetic_energy_and_motion": "Al 70%, Co 19%"}, {"frequency_cm-1": 235, "symmetry": "B2", "kinetic_energy_and_motion": "Al 63%, Fe 36%"}, {"frequency_cm-1": 253, "symmetry": "A1", "kinetic_energy_and_motion": "Al 75%, Co 24%"}, {"frequency_cm-1": 264, "symmetry": "A1", "kinetic_energy_and_motion": "Al 99%"}, {"frequency_cm-1": 264, "symmetry": "B1", "kinetic_energy_and_motion": "Fe 41%, Al 41%, Co 18%"}, {"frequency_cm-1": 272, "symmetry": "A1", "kinetic_energy_and_motion": "Al 63%, Fe 36%"}, {"frequency_cm-1": 279, "symmetry": "B2", "kinetic_energy_and_motion": "Al 77%, Fe 16%"}, {"frequency_cm-1": 283, "symmetry": "A1", "kinetic_energy_and_motion": "Al 90%"}, {"frequency_cm-1": 296, "symmetry": "A2", "kinetic_energy_and_motion": "Al 100%"}, {"frequency_cm-1": 309, "symmetry": "A1", "kinetic_energy_and_motion": "Al 100%"}, {"frequency_cm-1": 310, "symmetry": "B1", "kinetic_energy_and_motion": "Al 98%"}, {"frequency_cm-1": 323, "symmetry": "A1", "kinetic_energy_and_motion": "Al 96%"}, {"frequency_cm-1": 327, "symmetry": "B2", "kinetic_energy_and_motion": "Al 100%"}, {"frequency_cm-1": 332, "symmetry": "A2", "kinetic_energy_and_motion": "Al 100%"}, {"frequency_cm-1": 338, "symmetry": "A1", "kinetic_energy_and_motion": "Al 99%"}, {"frequency_cm-1": 338, "symmetry": "A2", "kinetic_energy_and_motion": "Al 100%"}, {"frequency_cm-1": 346, "symmetry": "B2", "kinetic_energy_and_motion": "Al 97%"}, {"frequency_cm-1": 348, "symmetry": "B2", "kinetic_energy_and_motion": "Al 98%"}, {"frequency_cm-1": 352, "symmetry": "B1", "kinetic_energy_and_motion": "Al 94%"}, {"frequency_cm-1": 356, "symmetry": "B1", "kinetic_energy_and_motion": "Al 96%"}, {"frequency_cm-1": 375, "symmetry": "A1", "kinetic_energy_and_motion": "Al 95%"}, {"frequency_cm-1": 383, "symmetry": "A1", "kinetic_energy_and_motion": "Al 94%"}, {"frequency_cm-1": 437, "symmetry": "B1", "kinetic_energy_and_motion": "Al 98%"}, {"frequency_cm-1": 462, "symmetry": "A1", "kinetic_energy_and_motion": "Al 98%"}], "optical_modes_by_where_symmetry_allows_them": {"Raman": "7A2", "Raman and infrared": "12A1 + 10B1 + 10B2"}}, "ground_state": {"method": "r²SCAN", "program": "dft", "energy_above_hull_meV_per_atom": 31, "magnetic_order": "none"}, "notes_on_the_results": {"notes": ["In r²SCAN the crystal has no gap, so any laser would be in resonance.", "A separate calculation of its harmonic spectrum, by frozen waves, found no imaginary mode at its own wavevectors."]}, "run_times": {"this_property": ["r²SCAN DFPT Γ-point phonons with their ground state (14 atoms, 500 k-points): 23 min on 16 vCPUs (Intel Xeon)."]}}